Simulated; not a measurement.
{"step": "SiH4* + Cl* → SiH3* + HCl*", "face": "CsCl-type RuSi(110)", "about": "Part of a network of reactions for the thermal atomic layer deposition of RuSi on itself. The slab was cut from the crystal at rev-vdW-DF2's lattice (a = 2.931 Å), and is 6.3 Å thick, with its lowest 50% of atoms held and Ru and Si outermost. In rev-vdW-DF2 it had the lowest surface energy of 8 endings of 5 low-index faces that aren't polar, each in its smallest cell, at chemical potentials midway between those of the film's equilibria with its two neighbouring solids. In rev-vdW-DF2's tests of this slab with Cl, CO and an adatom, a finer k-mesh than the energies' moved an energy of adsorption by up to 0.03 eV (1.5%), a wider cell (where the site was the same) by 0.02 eV (1.1%), and more held layers by 0.04 eV (2.2%), where the percentages are of those energies' mean size. The film is taken to be this form of the crystal, though it may grow in another, or be amorphous.", "method": "Plane-wave PAW DFT in our DFT code. rev-vdW-DF2 made the structures and vibrations, from starts that learned potentials proposed, and r²SCAN+rVV10, optB88-vdW and RPBE are single points on those structures. optB88-vdW is close kin to rev-vdW-DF2, so their agreement shows little, and RPBE has no dispersion, so it binds large fragments too weakly. A star marks what is adsorbed. Each fragment is alone in its cell on a clean face, where a film that grows is crowded and rough. Energies are electronic, with no zero-point energy unless they say so. The slab is Ru32Si32, with its lowest 32 atoms held, in a cell of 0.97 nm² by 22.5 Å, with a dipole correction. Its k-mesh is 2×2 shifted for structures and 3×3 for energies, which are extrapolated from a Gaussian smearing of 0.2 eV. Each energy had a search for lower electronic states. rev-vdW-DF2's also tested for a magnet, and the other methods have spin only where it found one. Wavenumbers are with the slab held still, so by the reduced mass the stretch of a bond to one of its atoms is too low, by up to about half where that atom is much the lighter. Reactants and products are each at their lowest found, and apart, from runs that aren't among those timed here. For a metal complex that any cycle doses, a whole silane, H2, O2, O3 and N2O, that is only among the forms in which it lands from the gas. Atoms count as bonded within 1.22 times the sum of their covalent radii plus 0.1 Å, and hollows of different stacking aren't told apart.", "search": "The learned potential PET-MAD began 18 scans and 40 guesses with the bonds half made, and refined the lowest, which it also tried at 24 other places. Another learned potential climbed from 32 copies of the lowest tops. DFT tried 2 of the lowest paths, and a lower one may exist. Moves between sites and conformers are taken to be faster than the step. One calculator jumped between all these structures, which is the likely cause of any warning on its trajectory's energy.", "known_errors": ["Against 15 barriers of small molecules on Ru, Rh, Ir and NiAl, derived from measurements (three are those of functionals that match molecular beams, one of them RPBE), the mean absolute error was 0.41 eV (46% of the mean size) in rev-vdW-DF2, 0.50 (55%) in r²SCAN+rVV10, 0.35 (39%) in optB88-vdW and 0.16 (18%) in RPBE. On average rev-vdW-DF2 put the 7 from the gas 0.56 eV (77%) too low, the 5 splittings on the surface 0.29 eV (31%) too low and the 3 recombinations 0.28 eV (22%) too high. In rev-vdW-DF2, 29 differences between them of over 0.2 eV (0.87 on average) were 58% off, and 86% had the right sign. So rev-vdW-DF2 missed our pass mark (0.2 eV and 25%, with differences under 50% off and 85% right in sign). RPBE met it. Trends between faces are barely tested. No measured case had a halogen, a precursor or a large ligand, or was on Mo or a silicide.", "A random 162 steps were searched again on PET-MAD alone, about three times as hard and from another seed. In rev-vdW-DF2 its top was over 0.1 eV lower (about 14% of a typical barrier) in 24, and that much higher in 11. Only 10 of the lower ones were converged saddles that lead to the products, and those were at most 0.5 eV lower.", "As a test of the program alone, VASP made r²SCAN+rVV10 single points on the same structures for 1099 steps of smaller fragments without spin. Its barriers differed from our DFT code's by a mean 0.004 eV (0.6% of their mean size), and by at most 0.03."], "outcome": "In DFT a rough band between a minimum of the reactants and one of the products showed no saddle above both, so the top is the highest minimum on it.", "top_above_the_reactants_eV": {"rev-vdW-DF2": 0.65, "r²SCAN+rVV10": 0.71, "optB88-vdW": 0.63, "RPBE": 0.58, "range": "0.13 eV, 20% of their mean size (0.08 eV without RPBE)"}, "reaction_energy_eV": {"rev-vdW-DF2": 0.74, "r²SCAN+rVV10": 0.8, "optB88-vdW": 0.69, "RPBE": 0.62, "range": "0.18 eV, 25% of their mean size (0.11 eV without RPBE)", "signs": "agree"}, "rates": {"about": "By transition-state theory, at kT/h over the highest in free energy of the top and the two sides, with no tunnelling, diffusion or count of equivalent paths. Where two fragments meet, a constant is per site, and is to be multiplied by both coverages. The adsorbate's atoms vibrate harmonically on a rigid slab, with imaginary modes and those under 50 cm⁻¹ raised to that, which understates the entropy of what is loosely bound.", "°C": [200, 300, 400], "forward": {"rev-vdW-DF2_zero_point_change_to_the_top_eV": -0.03, "rev-vdW-DF2_prefactor_over_the_top_at_300_°C_per_s": "2.3e+13", "log10_rate_constant_per_s": {"rev-vdW-DF2": [6.0, 7.5, 8.6], "r²SCAN+rVV10": [5.4, 7.0, 8.1], "optB88-vdW": [6.5, 7.9, 8.9], "RPBE": [7.2, 8.5, 9.3], "range": [1.8, 1.5, 1.2], "range_without_RPBE": [1.1, 0.9, 0.8]}}, "backward": {"rev-vdW-DF2_zero_point_change_to_the_top_eV": -0.03, "rev-vdW-DF2_prefactor_over_the_top_at_300_°C_per_s": "2.9e+12", "log10_rate_constant_per_s": {"rev-vdW-DF2": [13.0, 13.1, 13.1], "r²SCAN+rVV10": [13.0, 13.1, 13.1], "optB88-vdW": [13.0, 13.1, 13.1], "RPBE": [13.0, 13.1, 13.0], "range": [0.0, 0.0, 0.1], "range_without_RPBE": [0.0, 0.0, 0.0]}}}, "in_rev-vdW-DF2": {"apart": {"SiH4*": "Si to 2 Ru; H to 1 Ru (×2)", "Cl*": "Cl to 2 Ru", "HCl*": "Cl to 1 Ru", "SiH3*": "Si to 2 Ru; H to 1 Ru"}, "along_the_path": {"before": {"eV_against_the_top_on_the_structures_mesh": -0.72, "parting_Si1–H5_Å": 1.78, "forming_H5–Cl6_Å": 4.12, "bonded": "Si to 2 Ru; H to 1 Ru (×2); Cl to 2 Ru and 1 Si"}, "top": {"eV_against_the_top_on_the_structures_mesh": 0.0, "parting_Si1–H5_Å": 2.57, "forming_H5–Cl6_Å": 1.38, "bonded": "Si to 2 Ru; H to 1 Ru; Cl to 1 Ru"}, "after": {"eV_against_the_top_on_the_structures_mesh": 0.0, "parting_Si1–H5_Å": 2.57, "forming_H5–Cl6_Å": 1.38, "bonded": "Si to 2 Ru; H to 1 Ru; Cl to 1 Ru"}}, "at_the_top": {"bonds_to_the_slab_Å": {"Si1–Ru(s)": [2.42, 2.59], "H4–Ru(s)": [1.73], "Cl6–Ru(s)": [2.67]}, "own_bonds_Å": {"Si1–H2": 1.5, "Si1–H3": 1.5, "Si1–H4": 1.73, "H5–Cl6": 1.38}, "bader_charge_e": -0.01, "bader_charges_e": {"Si1": 1.78, "H2": -0.64, "H3": -0.64, "H4": -0.44, "H5": 0.27, "Cl6": -0.34}, "work_function_eV": {"clean": 5.14, "with_it": 5.06}, "d_band_centre_of_the_bonded_atoms_when_clean_eV": -1.33, "largest_move_of_a_slab_atom_Å": 0.14, "wavenumbers_cm-1": "70 71 102 108 178 295 367 451 498 503 615 649 938 1087 1558 1716 2096 2100", "structure_Å": "Si1 0.00 0.00 2.01; H2 -1.00 0.66 2.91; H3 0.96 -0.72 2.92; H4 -0.98 -1.39 1.72; H5 1.48 2.10 2.01; Cl6 2.21 3.13 2.56; Ru(s) 0.73 1.04 -0.05; Ru(s) -0.93 -1.33 -0.01; Ru(s) 2.44 3.45 -0.08"}}, "notes": ["Another path has a saddle in rev-vdW-DF2, at +0.40 eV from this top.", "In rev-vdW-DF2, r²SCAN+rVV10, optB88-vdW, RPBE the top lies below the reactants or the products, so the barrier is only the rise to the higher of those."], "run_times": ["a search for a fragment's poses with the learned potential PET-MAD (69 atoms): 266 s on 16 vCPUs (AMD EPYC).", "a search for a step's saddles with the learned potential PET-MAD (70 atoms): 648 s on 16 vCPUs (AMD EPYC).", "rev-vdW-DF2 search for a saddle and its ends in our DFT code, with the learned potential PET-MAD choosing the steps (70 atoms): 1,345 s on 16 vCPUs (AMD EPYC).", "rev-vdW-DF2 relaxation of a slab in our DFT code (64 atoms): 22 s on 16 vCPUs (AMD EPYC).", "rev-vdW-DF2 single point on a slab in our DFT code, with a search for lower electronic states, 3 runs (64 to 70 atoms): 13 to 278 s each on 16 vCPUs (AMD EPYC).", "r²SCAN+rVV10 single point on a slab in our DFT code, with a search for lower electronic states, 2 runs (64 to 70 atoms): 57 to 125 s each on 16 vCPUs (AMD EPYC).", "optB88-vdW single point on a slab in our DFT code, with a search for lower electronic states, 2 runs (64 to 70 atoms): 25 to 54 s each on 16 vCPUs (AMD EPYC, Intel Xeon).", "RPBE single point on a slab in our DFT code, with a search for lower electronic states, 2 runs (64 to 70 atoms): 15 to 32 s each on 16 vCPUs (AMD EPYC).", "searches for saddles and their ends with a learned potential, and not DFT (70 atoms): 6 s on one shared H100.", "rev-vdW-DF2 force constants of an adsorbate by finite differences in our DFT code (70 atoms): 446 s on 16 vCPUs (AMD EPYC)."]}